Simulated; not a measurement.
{"film": "NiAl", "face": "NiAl(110)", "precursor": "Ni(CH2CHCH2)Cp", "co_reactants": ["Al(CH3)2Cl", "H2"], "abbreviations": {"CpH": "cyclopentadiene, C5H6", "Cp": "cyclopentadienyl, C5H5"}, "about": "A calculated cycle of thermal atomic layer deposition (ALD), in growth on one face of the film itself, so it says nothing of nucleation on another material. Its values are calculated, and use a measurement only where they say so. The precursor and the process may never have been tried, and volatility wasn't calculated. * marks an adsorbed species, (g) a gas and (s) a solid. Formulas show which atoms are joined, and no multiple bonds.", "caveat": "In rev-vdW-DF2's tests of this slab with Cl, CO and an adatom, a finer k-mesh than the energies' moved an energy of adsorption by up to 0.02 eV (1.2%), a wider cell (where the site was the same) by 0.01 eV (1.1%), and more held layers by 0.04 eV (2.9%), where the percentages are of those energies' mean size.", "series": ["Thermal ALD on NiAl(110) with Al(CH3)2Cl and then H2, in which the metal's precursor changes", "Thermal ALD on NiAl(110) from Ni(CH2CHCH2)Cp, in which the co-reactant changes", "Thermal ALD from Ni(CH2CHCH2)Cp and Al(CH3)2Cl and then H2, in which the film or its face changes"], "conditions": "Ni(CH2CHCH2)Cp at 10 Pa for 2 s, then Al(CH3)2Cl at 100 Pa for 10 s, then H2 at 100 Pa for 10 s, each followed by 5 s in vacuum. Single Al(CH3)2Cl units are in equilibrium with larger molecules, which are taken to land as such units with no barrier.", "method": {"slab": "The slab was cut from the crystal at rev-vdW-DF2's lattice (a = 2.881 Å), and is 6.2 Å thick, with its lowest 50% of atoms held and Al and Ni outermost. In rev-vdW-DF2 it had the lowest surface energy of 8 endings of 5 low-index faces that aren't polar, each in its smallest cell, at chemical potentials midway between those of the film's equilibria with its two neighbouring solids.", "dft": "Plane-wave PAW DFT in our DFT code. Each adsorbed fragment and each step was calculated alone on a slab about 11 to 14 Å wide. Learned potentials proposed poses and paths, and rev-vdW-DF2 gave the structures and the adsorbates' harmonic vibrations. r²SCAN+rVV10, optB88-vdW and RPBE are single points on those. optB88-vdW is close kin to rev-vdW-DF2, so their agreement shows little. RPBE has no dispersion, and can leave a molecule unbound on those structures, which acts as a false barrier to its landing, so its kinetics means little for bulky precursors.", "network": "The steps were listed by rule: the loss of each ligand, the scissions of small fragments, chosen transfers of H and of ligands, and the ways to volatile products. A step outside that list may be faster. A metal complex or silane that any of our cycles doses is taken only in the pose in which it lands, even where a step makes it on the face. Some have a form that is lower by 0.2 to about 2 eV, so such a step can be far too slow. A larger ligand breaks down only by the one or two routes that a rough search with the learned potential PET-MAD found easiest, and takes H in one order. That choice matters: for one Ru precursor, adding other cycles' carbon fragments cut the growth 7 to 600 times, and the precursor's own deposition thousands of times. The co-reactant by itself runs on all this cycle's steps, which depend on the precursor's ligands, so its own deposit, and whether growth counts as self-limited, can differ greatly between cycles on one face.", "rates": "Harmonic transition-state theory, on the adsorbates' own modes less a saddle's lowest, with those under 50 cm⁻¹ raised to that, and ideal gases with their full entropy. There's no tunnelling, and equivalent paths count once. Diffusion and a molecule's landing in its adsorbed state are assumed to have no barrier. An atom joins or leaves a solid, with no barrier, as a bare adatom. On a flat face a lone one usually lies well above the solid, so the last ligand may leave more easily at a real step or island. A metal atom can also do so with one of the face's O, as at a kink, and in a further run with one halogen. Either can give etching, which may or may not be real. Where DFT's layers of a compound film's own elements, or of Al or Zn, gather into islands, atoms also pass straight between those and the solids, which can speed etching as well as growth, though a step's values are a lone adatom's. Other atoms first have to leave theirs.", "simulation": "Our own mean-field rate equations, with 15 sites a nm² and nothing fitted to measurements, ran from the clean face for up to 100 cycles. Residues can go on building up for thousands, so even a growth that isn't marked as still changing may later fall, or stop. By-products never return, one with a metal, Si or B but no C or H leaves no faster than its vapour pressure in that functional allows (where it isn't also a reactant, and the calculated solids and 100 Pa of O2 can make it up; RPBE's is often many powers of ten above the others', and can give false etching), and the face keeps its structure. In a cycle, residues stay on top and block the face, and a solid that their chemical potentials favour is only noted. The precursor was also run by itself, on the steps that all its cycles on this face share, and once more with its metal's carbides, nitrides, oxides and phosphides free to grow and one atomic layer of the film within reach. Any carbon of its own can also become graphite, with no barrier, in a third such run, and in no other. In those three its own O, and its N except on a nitride, are crowded as its other fragments are. No other solid has a surface of its own, so the model can miss the growth of an oxide that ends a real window. The cycles ended sooner only where they repeated exactly, or were very slow to integrate. Any others are marked as still changing if their deposit varied by over 5% plus 0.005 atoms a nm² in the last 30, unless they swing. A swing's mean can depend on the time steps. The metal and each calculated compound of the film's two elements can grow, with no barrier to nucleation or to mixing, though a bare metal atom reaches a compound only through its pure solid, and one atomic layer of the earlier film can react in each cycle, or in the whole of a reactant's run by itself. Many windows rest on that depth. Bare foreign adatoms that are under 1e-20 a site name no solid, unless the face also holds islands of them, or bare carbon chains.", "crowding": "A fragment's binding weakens as in DFT's layers of it, or of one with the same two or more atoms other than H, and steeply beyond the densest, which a small cell can make too sharp for a large ligand. Any other, and NH3, is raised by the layer's spreading pressure times its van der Waals footprint, and if it's volatile by at most its binding. Any attraction in DFT's layers is left out, unless single atoms gather into islands. A gas with a calculated vapour pressure counts as volatile above 1e-4 Pa, a sharp switch that can itself start or stop the growth. Only this cycle's own layers lend their curves, so another cycle on this face may crowd the same fragment differently. A molecule that may lie on top of the layer takes almost no room, so one that evaporates slowly can pile up past a layer. A metal complex's saddle is raised as its reactants are, and any other by the mean of its two sides. There are no hydrogen bonds between unlike species, so NH3 and H2O are hindered too much. In 5678 of our rev-vdW-DF2 calculations of a fragment or a saddle in a layer of another, made after this rule was chosen, the mean rise was 0.52 eV, and 0.80 eV by this rule, whose mean error was 0.50 eV (77% of the rises' mean size). 40% of those layers were of O, CO, Cl or F, and 75% on pure metals. A full layer can jam, since a step's products need their whole size in it, which can give a false lack of growth. Growth can be very sensitive to those sizes: making one residue 7% smaller cut one cycle's a hundredfold, and giving fragments that differ only in H their own sizes, in place of one, moved some onsets by over 200 K, in several functionals alike. The model also assumes that H crowds only H, that bare metal atoms crowd only each other, that a co-reactant's own O, N, halogen, Si, B, Al or Zn species crowd only each other (but for O beside a halide or oxide precursor), and that all the rest crowd each other. In DFT's layers those groups do crowd each other. The assumption stands in for a real layer's defects and for reactions on top of it, so the groups' amounts can add up to more than a real face holds. One further run has a single group. Where a layer was calculated in two cells, and its lone fragment binds more strongly in the wider one than in the narrower, that gain is left out, as is any smaller repulsion."}, "checks_against_measurements": ["This model missed our pass mark against published processes (70% of each outcome right, and temperatures within 50 K, better than guessing their median and 75% in order). So did an earlier version, whose cases guided its changes. It ran at its own doses, on flat faces, and is fitted to no case, but wasn't built blind to any. Growth counted, self-limited or not, at any temperature that the paper tried, unless one foreign solid stayed favoured. The figures are rev-vdW-DF2's. Its new cases are too few for a pass. Of 6 processes that grew the metal, it grew it in 3, but all of those are just old cases with one more dose. In 6 that grew an oxide or a nitride, it grew no metal, but nothing else either. For 7 precursors, its temperatures of decomposition were a mean 219 K from the published ones (42% of the absolute temperature; +162 K with its sign), or 120 K (23%; +40 K) if their carbon can become graphite, against 85 K for guessing their median. Many of the published ones are only upper bounds, and one is disputed. On the old cases, which are no test of the changes, it grew the metal in 19 of the 24 that did (RPBE in 4, and rev-vdW-DF2 in 2 if every adsorbate crowds every other), and wrongly in 3 of the 11 that didn't. It was off by 78 K (16%; +58 K) in 18 lowest reported temperatures of growth, against 47 K for guessing, and by 267 K (50%; +255 K) in 8 of decomposition, or 126 K (24%; +37 K) with graphite, against 86 K. Temperatures outside 50 to 650 °C count as those ends, and without graphite 9 of the 15 precursors didn't decompose below 650 °C. Most of the processes that grew the metal burn the ligands of Ru, Rh or Ir, and none confirms the model's growth from a chloride, or of a silicide or an aluminide.", "Against the tabulated enthalpies of 26 whole reactions of 12 precursors (halides, carbonyls and RuO₄), for each molecule of precursor, the mean absolute error was 1.57 eV (47% of the mean size) in rev-vdW-DF2, 1.59 (47%) in r²SCAN+rVV10, 1.94 (57%) in optB88-vdW and 1.76 (52%) in RPBE. Every one was too far uphill in every method, so the methods' spread doesn't show this error. VASP repeated three of them in all but RPBE, and was a further 0.05 to 0.36 eV uphill (2% to 13% of the error). In rev-vdW-DF2, 93 differences between them of over 0.3 eV (5.1 on average) were 15% off, and 95% had the right sign. So rev-vdW-DF2 missed our pass mark (0.5 eV and 15%). For 3 that burn two precursors' ligands, the mean absolute error was 5.53 eV (8.9% of the mean size) in rev-vdW-DF2, 4.46 (7.1%) in r²SCAN+rVV10, 5.67 (9.1%) in optB88-vdW and 4.88 (7.8%) in RPBE. So rev-vdW-DF2 missed our pass mark (the same).", "Against 15 barriers of small molecules on Ru, Rh, Ir and NiAl, derived from measurements (three are those of functionals that match molecular beams, one of them RPBE), the mean absolute error was 0.41 eV (46% of the mean size) in rev-vdW-DF2, 0.50 (55%) in r²SCAN+rVV10, 0.35 (39%) in optB88-vdW and 0.16 (18%) in RPBE. On average rev-vdW-DF2 put the 7 from the gas 0.56 eV (77%) too low, the 5 splittings on the surface 0.29 eV (31%) too low and the 3 recombinations 0.28 eV (22%) too high. In rev-vdW-DF2, 29 differences between them of over 0.2 eV (0.87 on average) were 58% off, and 86% had the right sign. So rev-vdW-DF2 missed our pass mark (0.2 eV and 25%, with differences under 50% off and 85% right in sign). RPBE met it. Trends between faces are barely tested. No measured case had a halogen, a precursor or a large ligand, or was on Mo or a silicide.", "Against 9 binding energies of H, O and small molecules on Ru, Rh and Ir, derived from measurements, the mean absolute error was 0.33 eV (29% of the mean size) in rev-vdW-DF2, 0.49 (43%) in r²SCAN+rVV10, 0.33 (29%) in optB88-vdW and 0.29 (25%) in RPBE. In rev-vdW-DF2, all of them were too strong. RPBE's error is mostly that of NH₃ and two alkanes, which it binds too weakly or not at all. In rev-vdW-DF2, 7 differences between them of over 0.2 eV (0.61 on average) were 25% off, and 100% had the right sign. So rev-vdW-DF2 missed our pass mark (0.2 eV and 25%, with differences under 50% off and 85% right in sign). Trends between faces are barely tested. No measured case had a halogen, a precursor or a large ligand, or was on Mo or a compound."], "this_network": {"fragments": 95, "steps": {"with a saddle": 126, "with no saddle on their lowest proposed path": 9, "with an estimated top": 2, "dropped, since a fragment of theirs falls apart by itself": 1}, "layers": 14}, "how_steps_are_given": "Each functional's list is the reaction energy and the barrier (electronic, in eV), and log10 of the rate constant per second at 200, 300 and 400 °C. All are for the bare face, and count from reactants that lie apart, so crowding changes them. A rate is the constant times each reactant's coverage, and a landing's is for one site at its dose's pressure. The bonds and the prefactor are rev-vdW-DF2's, and the prefactor goes with the electronic barrier at 300 °C. The lists of fastest steps rank only scissions, chosen transfers and desorption, and not additions or most other reverse steps, which may be faster.", "cycle": {"simulation": "rev-vdW-DF2's at 350 °C", "outcome": "self-limited growth, off the film's composition, with solid C favoured", "its last cycle's balance for each Ni atom, to two figures, without traces but with side reactions, which an endless supply of gas can make huge": "Ni(CH2CHCH2)Cp(g) + 83 Al(CH3)2Cl(g) → 0.42 Ni2Al3(s) + 0.018 Ni3Al4(s) + 0.1 NiAl3(s) + 0.37 Al(CH3)2Cp(g) + 8.8 AlCp(g) + 8.4 Al(CH3)3(g) + 7.4 AlH(CH3)2(g) + 24 Al(CH3)Cl2(g) + 1.1 AlCl3(g) + 31 AlCl(g) + 0.89 CpH(g) + 5.8 CH3CCH(g) + 0.22 C2H4(g) + 18 C2H2(g) + 90 H2(g) + 5 CH3(g) + 0.26 CH4(g)", "route": "One closed route along that cycle's net flows, for one unit of Ni2Al3. Others run beside it, so its net reaction needn't be the balance. On balance this route takes up no H2. It builds more of a large ligand than it takes up, by running that ligand's breakdown backwards. That is unlikely to be real, as the listed steps can make few other large molecules.", "net": {"reaction": "2 Ni(CH2CHCH2)Cp(g) + 31 Al(CH3)2Cl(g) → Ni2Al3(s) + 25/2 AlCp(g) + 31/2 Al(CH3)Cl2(g) + 97/2 H2(g)", "electronic energy, and free energy at 200, 300 and 400 °C with each gas at 1 bar, in eV": {"rev-vdW-DF2": [33.04, 6.81, 2.97, -0.96], "r²SCAN+rVV10": [40.88, 14.65, 10.81, 6.88], "optB88-vdW": [34.15, 7.93, 4.08, 0.15], "RPBE": [36.26, 10.03, 6.19, 2.26]}, "agreement": "The functionals agree on the sign at 300 °C, where they differ by up to 7.84 eV, or 130% of its mean size.", "by_other_methods": {"about": "Enthalpy at 298 K, partly from measurement. The gases and the solid's free atoms are in each method, in Gaussians, with rev-vdW-DF2's vibrations. The atoms condense by their elements' measured enthalpies of sublimation (CRC Handbook, 2000), and a compound forms from its elements in rev-vdW-DF2. It has no spin–orbit coupling, whose lowering of a heavy atom would put deposition further downhill. No rate or simulation uses it. Against the tabulated enthalpies of 12 reductions of gaseous halides and oxides by H₂, the mean absolute error was 0.46 eV (20% of the mean size) in ωB97M-V, 0.55 (23%) in ωB97M(2) and 0.35 (15%) in CCSD(T). So ωB97M-V missed our pass mark (0.5 eV and 15%). On the 26 reactions by which the slabs' methods were checked, the mean absolute error was 0.72 eV (21% of the mean size) in ωB97M-V, 0.85 (25%) in ωB97M(2) and 0.32 (9.4%) in CCSD(T). On the 3 that burn ligands, the mean absolute error was 1.68 eV (2.7% of the mean size) in ωB97M-V, 1.68 (2.7%) in ωB97M(2) and 0.32 (2.1%) in CCSD(T) (on the 1 that gave a value). No scored case had Rh or Ir. The double hybrid ωB97M(2) can break down on Ni and Co complexes: it gives 4.0 eV for Ni(CO)4 → Ni + 4 CO, over twice CCSD(T)'s 1.9. No scored case had Co.", "enthalpy_at_25_°C_eV": {"CCSD(T)": 31.34, "ωB97M-V": 30.42, "ωB97M(2)": 33.54}}}, "doses": [{"dose": "Ni(CH2CHCH2)Cp", "sum": "2 Ni(CH2CHCH2)Cp(g) + 3 Al* → Ni2Al3(s) + 2 CCHCHCHC* + 7 H2(g) + 3 C2*", "steps": [{"step": "Ni(CH2CHCH2)Cp(g) → Ni(CH2CHCH2)(Cp)*", "times": "2", "rev-vdW-DF2": [-0.6, 0.0, 3.8, 3.8, 3.7], "r²SCAN+rVV10": [-0.67, 0.0, 3.8, 3.8, 3.7], "optB88-vdW": [-0.69, 0.0, 3.8, 3.8, 3.7], "RPBE": [0.18, 0.18, -2.3, -1.8, -1.3]}, {"step": "Ni(CH2CHCH2)(Cp)* → Ni(cyclo[CCHCHCHCH])(CH2CHCH2)* + H*", "times": "2", "rev-vdW-DF2": [-0.82, 0.79, 5.0, 6.2, 7.1], "r²SCAN+rVV10": [-1.05, 0.69, 6.1, 7.1, 7.9], "optB88-vdW": [-0.65, 0.89, 3.9, 5.3, 6.3], "RPBE": [0.15, 1.32, -0.6, 1.6, 3.1], "bonds_at_the_saddle": "C–H 1.47 Å", "log10_prefactor": 13.2}, {"step": "Ni(cyclo[CCHCHCHCH])(CH2CHCH2)* → Ni(CH2CHCH2)* + cyclo[CCHCHCHCH]*", "times": "2", "rev-vdW-DF2": [0.32, 0.72, 6.2, 7.5, 8.4], "r²SCAN+rVV10": [0.38, 0.81, 5.2, 6.7, 7.7], "optB88-vdW": [0.23, 0.62, 7.2, 8.3, 9.1], "RPBE": [0.2, 0.61, 7.3, 8.4, 9.2], "bonds_at_the_saddle": "Ni–C 2.43 Å", "log10_prefactor": 13.8}, {"step": "cyclo[CCHCHCHCH]* → cyclo[CCCHCHCH]* + H*", "times": "2", "rev-vdW-DF2": [0.14, 0.7, 6.8, 8.0, 8.8], "r²SCAN+rVV10": [0.0, 0.71, 6.7, 7.9, 8.7], "optB88-vdW": [0.15, 0.69, 6.9, 8.0, 8.8], "RPBE": [0.01, 0.66, 7.3, 8.3, 9.1], "bonds_at_the_saddle": "C–H 1.69 Å", "log10_prefactor": 14.1}, {"step": "cyclo[CCCHCHCH]* → CCHCHCHC*", "times": "2", "rev-vdW-DF2": [-0.09, 0.7, 6.0, 7.2, 8.1], "r²SCAN+rVV10": [-0.18, 0.76, 5.3, 6.7, 7.6], "optB88-vdW": [-0.06, 0.7, 6.0, 7.3, 8.1], "RPBE": [-0.02, 0.78, 5.2, 6.6, 7.5], "bonds_at_the_saddle": "C–C 2.06 Å", "log10_prefactor": 13.4}, {"step": "Ni(CH2CHCH2)* → Ni(CH2CHCH)* + H*", "times": "2", "rev-vdW-DF2": [0.55, 1.24, 0.4, 2.4, 3.9], "r²SCAN+rVV10": [0.41, 1.19, 1.0, 2.9, 4.3], "optB88-vdW": [0.65, 1.39, -1.2, 1.1, 2.7], "RPBE": [0.95, 1.52, -2.5, 0.0, 1.8], "bonds_at_the_saddle": "C–H 1.62 Å", "log10_prefactor": 13.3}, {"step": "Ni(CH2CHCH)* → Ni* + CH2CHCH*", "times": "2", "rev-vdW-DF2": [0.49, 0.89, 3.6, 5.3, 6.4], "r²SCAN+rVV10": [0.56, 1.04, 2.0, 3.9, 5.3], "optB88-vdW": [0.48, 0.83, 4.2, 5.7, 6.8], "RPBE": [0.56, 0.87, 3.8, 5.4, 6.5], "bonds_at_the_saddle": "Ni–C 2.42 Å", "log10_prefactor": 13.1}, {"step": "CH2CHCH* → CHCHCH* + H*", "times": "2", "rev-vdW-DF2": [0.04, 0.65, 7.4, 8.4, 9.1], "r²SCAN+rVV10": [-0.08, 0.66, 7.2, 8.3, 9.1], "optB88-vdW": [0.07, 0.68, 7.1, 8.2, 9.0], "RPBE": [0.17, 0.71, 6.7, 7.9, 8.7], "bonds_at_the_saddle": "C–H 1.83 Å", "log10_prefactor": 14.1}, {"step": "CHCHCH* → C2H2* + CH*", "times": "2", "rev-vdW-DF2": [0.06, 0.96, 3.2, 4.9, 6.1], "r²SCAN+rVV10": [0.0, 0.92, 3.6, 5.3, 6.4], "optB88-vdW": [0.09, 1.05, 2.2, 4.1, 5.4], "RPBE": [0.0, 0.91, 3.8, 5.4, 6.5], "bonds_at_the_saddle": "C–C 1.90 Å", "log10_prefactor": 13.4}, {"step": "C2H2* → CHC* + H*", "times": "2", "rev-vdW-DF2": [0.48, 1.43, -0.3, 2.1, 3.8], "r²SCAN+rVV10": [0.38, 1.49, -1.0, 1.5, 3.3], "optB88-vdW": [0.51, 1.46, -0.7, 1.8, 3.6], "RPBE": [0.63, 1.56, -1.7, 1.0, 2.9], "bonds_at_the_saddle": "C–H 1.53 Å", "log10_prefactor": 14.7}, {"step": "CH* → C* + H*", "rev-vdW-DF2": [0.27, 1.14, 2.3, 4.2, 5.6], "r²SCAN+rVV10": [0.14, 1.1, 2.8, 4.7, 6.0], "optB88-vdW": [0.32, 1.2, 1.7, 3.8, 5.2], "RPBE": [0.41, 1.28, 0.9, 3.1, 4.6], "bonds_at_the_saddle": "C–H 1.72 Å", "log10_prefactor": 14.3}, {"step": "CH* + C* → CHC*", "rev-vdW-DF2": [-0.31, 1.16, 0.8, 2.9, 4.4], "r²SCAN+rVV10": [-0.29, 1.27, -0.4, 2.0, 3.7], "optB88-vdW": [-0.31, 1.13, 1.1, 3.2, 4.7], "RPBE": [-0.33, 1.18, 0.6, 2.8, 4.3], "bonds_at_the_saddle": "C–C 2.28 Å", "log10_prefactor": 13.1}, {"step": "CHC* → C2* + H*", "times": "3", "rev-vdW-DF2": [0.31, 1.29, 0.7, 2.9, 4.4], "r²SCAN+rVV10": [0.23, 1.29, 0.6, 2.8, 4.4], "optB88-vdW": [0.3, 1.3, 0.5, 2.7, 4.3], "RPBE": [0.36, 1.33, 0.2, 2.5, 4.1], "bonds_at_the_saddle": "C–H 1.44 Å", "log10_prefactor": 14.2}, {"step": "2 H* → H2*", "times": "7", "note": "Its top is the highest of several saddles.", "rev-vdW-DF2": [0.57, 0.78, 5.4, 6.9, 7.9], "r²SCAN+rVV10": [0.86, 0.87, 4.4, 6.1, 7.3], "optB88-vdW": [0.44, 0.78, 5.5, 7.0, 8.0], "RPBE": [0.36, 0.74, 5.8, 7.3, 8.3], "bonds_at_the_saddle": "H–H 1.26 Å", "log10_prefactor": 13.8}, {"step": "H2* → H2(g)", "times": "7", "rev-vdW-DF2": [0.04, 0.04, 11.8, 11.7, 11.6], "r²SCAN+rVV10": [0.04, 0.04, 11.8, 11.7, 11.6], "optB88-vdW": [0.05, 0.05, 11.6, 11.6, 11.5], "RPBE": [-0.01, 0.0, 12.3, 12.1, 11.9], "log10_prefactor": 12.0}, {"step": "Ni* → Ni(s)", "times": "2", "reaction_energy_eV": {"rev-vdW-DF2": -0.96, "r²SCAN+rVV10": -1.2, "optB88-vdW": -0.92, "RPBE": -0.87}}, {"step": "1/3 Ni(s) + Al* → 1/3 NiAl3(s)", "times": "6", "reaction_energy_eV": {"rev-vdW-DF2": -0.74, "r²SCAN+rVV10": -0.82, "optB88-vdW": -0.7, "RPBE": -0.86}}, {"step": "2/3 NiAl3(s) → 1/3 Ni2Al3(s) + Al*", "times": "3", "reaction_energy_eV": {"rev-vdW-DF2": 0.25, "r²SCAN+rVV10": 0.31, "optB88-vdW": 0.19, "RPBE": 0.4}}]}, {"dose": "Al(CH3)2Cl", "sum": "31 Al(CH3)2Cl(g) + 3 C2* → 31/2 Al(CH3)Cl2(g) + 31/2 Al* + 21/2 CCHCHCC* + 237/4 H2(g)", "steps": [{"step": "Al(CH3)2Cl(g) → Al(CH3)2Cl*", "times": "31", "rev-vdW-DF2": [-1.16, 0.0, 4.7, 4.9, 4.8], "r²SCAN+rVV10": [-1.28, 0.0, 4.0, 4.8, 4.8], "optB88-vdW": [-1.21, 0.0, 4.5, 4.9, 4.8], "RPBE": [-0.26, 0.0, 2.6, 2.4, 2.2]}, {"step": "Al(CH3)2Cl* → Al(CH3)2* + Cl*", "times": "31/2", "rev-vdW-DF2": [0.18, 0.21, 10.9, 11.3, 11.5], "r²SCAN+rVV10": [0.05, 0.13, 11.8, 12.0, 12.1], "optB88-vdW": [0.27, 0.27, 10.3, 10.8, 11.1], "RPBE": [0.25, 0.31, 9.8, 10.4, 10.8], "bonds_at_the_saddle": "Al–Cl 3.52 Å", "log10_prefactor": 13.1}, {"step": "Al(CH3)2Cl* → Al(CH3)Cl* + CH3*", "times": "31/2", "rev-vdW-DF2": [0.03, 0.27, 9.7, 10.2, 10.6], "r²SCAN+rVV10": [-0.17, 0.26, 9.8, 10.3, 10.6], "optB88-vdW": [0.18, 0.29, 9.5, 10.0, 10.4], "RPBE": [0.16, 0.32, 9.2, 9.8, 10.2], "bonds_at_the_saddle": "Al–C 2.88 Å", "log10_prefactor": 12.6}, {"step": "Al(CH3)2* → Al(CH3)* + CH3*", "times": "31/2", "rev-vdW-DF2": [0.25, 0.42, 7.2, 8.0, 8.5], "r²SCAN+rVV10": [0.08, 0.36, 7.8, 8.5, 8.9], "optB88-vdW": [0.37, 0.45, 6.8, 7.7, 8.2], "RPBE": [0.39, 0.56, 5.7, 6.7, 7.4], "bonds_at_the_saddle": "Al–C 3.01 Å", "log10_prefactor": 11.7}, {"step": "Al(CH3)Cl* + Cl* → Al(CH3)Cl2*", "times": "31/2", "rev-vdW-DF2": [-0.27, 0.1, 11.2, 11.4, 11.6], "r²SCAN+rVV10": [-0.16, 0.18, 10.4, 10.8, 11.0], "optB88-vdW": [-0.36, 0.08, 11.4, 11.6, 11.7], "RPBE": [-0.37, 0.14, 10.8, 11.0, 11.2], "bonds_at_the_saddle": "Al–Cl 2.62 Å", "log10_prefactor": 12.3}, {"step": "Al(CH3)Cl2* → Al(CH3)Cl2(g)", "times": "31/2", "rev-vdW-DF2": [1.54, 1.54, 1.4, 4.1, 6.0], "r²SCAN+rVV10": [1.68, 1.68, -0.1, 2.9, 4.9], "optB88-vdW": [1.58, 1.58, 1.0, 3.7, 5.6], "RPBE": [0.63, 0.63, 11.2, 12.1, 12.8], "log10_prefactor": 17.6}, {"step": "Al(CH3)* → Al* + CH3*", "times": "31/2", "rev-vdW-DF2": [1.26, 1.47, -3.4, -0.7, 1.2], "r²SCAN+rVV10": [1.33, 1.69, -5.6, -2.5, -0.4], "optB88-vdW": [1.33, 1.47, -3.3, -0.6, 1.3], "RPBE": [1.63, 1.81, -6.9, -3.6, -1.3], "bonds_at_the_saddle": "Al–C 3.02 Å", "log10_prefactor": 12.3}, {"step": "CH3* → CH2* + H*", "times": "93/2", "rev-vdW-DF2": [0.4, 0.87, 5.1, 6.5, 7.5], "r²SCAN+rVV10": [0.36, 0.89, 5.0, 6.4, 7.5], "optB88-vdW": [0.43, 0.92, 4.6, 6.1, 7.2], "RPBE": [0.53, 0.96, 4.2, 5.8, 6.9], "bonds_at_the_saddle": "C–H 1.88 Å", "log10_prefactor": 14.2}, {"step": "CH2* → CH* + H*", "times": "93/2", "rev-vdW-DF2": [-0.35, 0.29, 10.6, 11.1, 11.4], "r²SCAN+rVV10": [-0.42, 0.27, 10.8, 11.2, 11.5], "optB88-vdW": [-0.31, 0.34, 10.1, 10.6, 11.0], "RPBE": [-0.32, 0.3, 10.5, 11.0, 11.3], "bonds_at_the_saddle": "C–H 1.61 Å", "log10_prefactor": 13.6}, {"step": "CH* → C* + H*", "times": "18", "values": "as above"}, {"step": "CH* + C* → CHC*", "times": "18", "values": "as above"}, {"step": "CHC* → C2* + H*", "times": "15/2", "values": "as above"}, {"step": "C2* + CH* → CHCC*", "times": "21/2", "rev-vdW-DF2": [-0.08, 1.25, -0.4, 1.9, 3.5], "r²SCAN+rVV10": [-0.04, 1.3, -1.0, 1.4, 3.1], "optB88-vdW": [-0.02, 1.33, -1.3, 1.1, 2.9], "RPBE": [-0.15, 1.19, 0.2, 2.4, 4.0], "bonds_at_the_saddle": "C–C 1.95 Å", "log10_prefactor": 12.8}, {"step": "CHCC* + CHC* → CCHCHCC*", "times": "21/2", "rev-vdW-DF2": [-0.85, 0.7, 5.5, 6.8, 7.7], "r²SCAN+rVV10": [-0.62, 0.79, 4.6, 6.1, 7.1], "optB88-vdW": [-0.88, 0.76, 4.8, 6.3, 7.2], "RPBE": [-1.15, 0.61, 6.4, 7.6, 8.4], "bonds_at_the_saddle": "C–C 2.14 Å", "log10_prefactor": 13.0}, {"step": "2 H* → H2*", "times": "237/4", "values": "as above"}, {"step": "H2* → H2(g)", "times": "237/4", "values": "as above"}]}, {"dose": "H2", "sum": "25/2 Al* + 2 CCHCHCHC* + 21/2 CCHCHCC* + 71/4 H2(g) → 25/2 AlCp(g)", "steps": [{"step": "H2(g) → H2*", "times": "71/4", "rev-vdW-DF2": [-0.04, 0.0, 5.8, 5.7, 5.7], "r²SCAN+rVV10": [-0.04, 0.0, 5.8, 5.7, 5.7], "optB88-vdW": [-0.05, 0.0, 5.8, 5.7, 5.7], "RPBE": [0.01, 0.01, 5.8, 5.7, 5.7]}, {"step": "H2* → 2 H*", "times": "71/4", "note": "Its top is the highest of several saddles.", "rev-vdW-DF2": [-0.57, 0.21, 8.8, 9.0, 9.2], "r²SCAN+rVV10": [-0.86, 0.01, 10.9, 10.8, 10.7], "optB88-vdW": [-0.44, 0.33, 7.5, 8.0, 8.3], "RPBE": [-0.36, 0.38, 6.9, 7.5, 7.9], "bonds_at_the_saddle": "H–H 1.26 Å", "log10_prefactor": 10.9}, {"step": "CCHCHCC* + H* → CCHCHCHC*", "times": "21/2", "rev-vdW-DF2": [-0.73, 1.3, -1.2, 1.2, 2.9], "r²SCAN+rVV10": [-0.68, 1.34, -1.6, 0.8, 2.6], "optB88-vdW": [-0.74, 1.4, -2.2, 0.4, 2.2], "RPBE": [-0.86, 1.45, -2.8, -0.1, 1.8], "bonds_at_the_saddle": "C–H 1.57 Å", "log10_prefactor": 12.7}, {"step": "CCHCHCHC* → cyclo[CCCHCHCH]*", "times": "25/2", "rev-vdW-DF2": [0.09, 0.79, 4.8, 6.2, 7.3], "r²SCAN+rVV10": [0.18, 0.94, 3.2, 4.9, 6.2], "optB88-vdW": [0.06, 0.76, 5.1, 6.5, 7.5], "RPBE": [0.02, 0.79, 4.7, 6.2, 7.2], "bonds_at_the_saddle": "C–C 2.06 Å", "log10_prefactor": 13.2}, {"step": "cyclo[CCCHCHCH]* + H* → cyclo[CCHCHCHCH]*", "times": "25/2", "rev-vdW-DF2": [-0.14, 0.56, 6.8, 7.9, 8.7], "r²SCAN+rVV10": [0.0, 0.71, 5.3, 6.6, 7.6], "optB88-vdW": [-0.15, 0.54, 7.1, 8.2, 8.9], "RPBE": [-0.01, 0.65, 6.0, 7.2, 8.1], "bonds_at_the_saddle": "C–H 1.69 Å", "log10_prefactor": 12.9}, {"step": "cyclo[CCHCHCHCH]* + H* → (Cp)*", "times": "25/2", "rev-vdW-DF2": [-0.32, 0.75, 6.2, 7.6, 8.6], "r²SCAN+rVV10": [-0.31, 0.82, 5.4, 7.0, 8.1], "optB88-vdW": [-0.28, 0.72, 6.5, 7.9, 8.8], "RPBE": [-0.35, 0.54, 8.4, 9.4, 10.1], "bonds_at_the_saddle": "C–H 1.81 Å", "log10_prefactor": 14.2}, {"step": "Al* + (Cp)* → Al(Cp)*", "times": "25/2", "rev-vdW-DF2": [-1.19, 0.46, 8.4, 9.2, 9.8], "r²SCAN+rVV10": [-1.3, 0.59, 7.0, 8.1, 8.9], "optB88-vdW": [-1.3, 0.38, 9.2, 9.9, 10.4], "RPBE": [-1.91, 0.34, 9.7, 10.3, 10.8], "bonds_at_the_saddle": "Al–C 3.32 Å", "log10_prefactor": 13.3}, {"step": "Al(Cp)* → AlCp(g)", "times": "25/2", "rev-vdW-DF2": [2.35, 2.35, -7.9, -3.7, -0.9], "r²SCAN+rVV10": [2.86, 2.86, -13.4, -8.3, -4.7], "optB88-vdW": [2.29, 2.29, -7.3, -3.2, -0.4], "RPBE": [1.71, 1.71, -1.1, 1.9, 3.9], "log10_prefactor": 16.9}]}]}, "competing_reactions": {"fastest_steps_of_each_reactant_and_ligand": {"Ni(CH2CHCH2)(Cp)*": [{"step": "Ni(CH2CHCH2)(Cp)* → Ni(CH2CHCH2)Cp(g)", "rev-vdW-DF2": [0.6, 0.6, 10.8, 11.7, 12.4], "r²SCAN+rVV10": [0.67, 0.67, 10.1, 11.2, 11.9], "optB88-vdW": [0.69, 0.69, 9.9, 10.9, 11.7], "RPBE": [-0.18, 0.0, 13.0, 13.1, 13.1], "log10_prefactor": 17.1}, {"step": "Ni(CH2CHCH2)(Cp)* → Ni(cyclo[CCHCHCHCH])(CH2CHCH2)* + H*", "values": "as above"}, {"step": "Ni(CH2CHCH2)(Cp)* → Ni(CH2CHCH)(Cp)* + H*", "rev-vdW-DF2": [-0.91, 0.97, 3.6, 5.1, 6.1], "r²SCAN+rVV10": [-1.22, 0.89, 4.4, 5.7, 6.7], "optB88-vdW": [-0.7, 1.06, 2.6, 4.2, 5.4], "RPBE": [-0.02, 1.39, -0.9, 1.3, 2.9], "bonds_at_the_saddle": "C–H 1.67 Å", "log10_prefactor": 13.6}], "Al(CH3)2Cl*": [{"step": "Al(CH3)2Cl* → Al(CH3)2* + Cl*", "values": "as above"}, {"step": "Al(CH3)2Cl* → Al(CH3)Cl* + CH3*", "values": "as above"}, {"step": "Al(CH3)2Cl* → Al(CH3)2Cl(g)", "rev-vdW-DF2": [1.16, 1.16, 5.7, 7.7, 9.0], "r²SCAN+rVV10": [1.28, 1.28, 4.4, 6.6, 8.1], "optB88-vdW": [1.21, 1.21, 5.1, 7.2, 8.6], "RPBE": [0.26, 0.26, 13.0, 13.1, 13.1], "log10_prefactor": 17.9}], "H2*": [{"step": "H2* → H2(g)", "values": "as above"}, {"step": "H2* → 2 H*", "values": "as above"}], "CH2CHCH2*": [{"step": "CH2CHCH2* → CH2CHCH* + H*", "rev-vdW-DF2": [0.18, 0.87, 4.7, 6.0, 7.0], "r²SCAN+rVV10": [0.0, 0.78, 5.6, 6.8, 7.7], "optB88-vdW": [0.27, 0.97, 3.6, 5.2, 6.2], "RPBE": [0.43, 1.09, 2.3, 4.1, 5.3], "bonds_at_the_saddle": "C–H 1.79 Å", "log10_prefactor": 13.7}], "(Cp)*": [{"step": "(Cp)* → cyclo[CCHCHCHCH]* + H*", "rev-vdW-DF2": [0.32, 1.06, 4.3, 6.1, 7.4], "r²SCAN+rVV10": [0.31, 1.13, 3.6, 5.5, 6.9], "optB88-vdW": [0.28, 1.0, 5.0, 6.7, 7.9], "RPBE": [0.35, 0.89, 6.2, 7.7, 8.7], "bonds_at_the_saddle": "C–H 1.81 Å", "log10_prefactor": 15.5}], "CH3*": [{"step": "CH3* → CH2* + H*", "values": "as above"}, {"step": "CH3* → CH3(g)", "rev-vdW-DF2": [1.69, 1.69, -0.5, 2.4, 4.4], "r²SCAN+rVV10": [1.69, 1.69, -0.6, 2.4, 4.4], "optB88-vdW": [1.59, 1.59, 0.5, 3.3, 5.2], "RPBE": [1.12, 1.12, 5.5, 7.4, 8.7], "log10_prefactor": 17.2}]}, "the_precursor_alone": {"about": "One dose and purge of the precursor on the clean face at 400 °C, in rev-vdW-DF2's simulation.", "gases_given_off_less_taken_up_per_nm2": {"H2(g)": 1.9, "Ni(CH2CHCH2)Cp(g)": -0.48}, "left_on_each_nm2": {"C2*": 1.0, "CCHCHCHC*": 0.28, "C*": 0.24}, "one_of_its_routes": "3/2 NiAl(s) + Ni(CH2CHCH2)Cp(g) → 1/2 Ni5Al3(s) + CCHCHCHC* + 7/2 H2(g) + 3/2 C2*", "steps": [{"step": "Ni(CH2CHCH2)Cp(g) → Ni(CH2CHCH2)(Cp)*", "values": "as above"}, {"step": "Ni(CH2CHCH2)(Cp)* → Ni(cyclo[CCHCHCHCH])(CH2CHCH2)* + H*", "values": "as above"}, {"step": "Ni(cyclo[CCHCHCHCH])(CH2CHCH2)* → Ni(CH2CHCH2)* + cyclo[CCHCHCHCH]*", "values": "as above"}, {"step": "cyclo[CCHCHCHCH]* → cyclo[CCCHCHCH]* + H*", "values": "as above"}, {"step": "cyclo[CCCHCHCH]* → CCHCHCHC*", "values": "as above"}, {"step": "Ni(CH2CHCH2)* → Ni(CH2CHCH)* + H*", "values": "as above"}, {"step": "Ni(CH2CHCH)* → Ni* + CH2CHCH*", "values": "as above"}, {"step": "CH2CHCH* → CHCHCH* + H*", "values": "as above"}, {"step": "CHCHCH* → C2H2* + CH*", "values": "as above"}, {"step": "C2H2* → CHC* + H*", "values": "as above"}, {"step": "CHC* → C2* + H*", "values": "as above"}, {"step": "CH* → C* + H*", "values": "as above"}, {"step": "2 C* → C2*", "times": "1/2", "rev-vdW-DF2": [-0.28, 1.66, -4.2, -1.1, 1.0], "r²SCAN+rVV10": [-0.2, 1.82, -5.9, -2.5, -0.2], "optB88-vdW": [-0.33, 1.68, -4.5, -1.4, 0.8], "RPBE": [-0.38, 1.75, -5.2, -2.0, 0.3], "bonds_at_the_saddle": "C–C 2.00 Å", "log10_prefactor": 13.4}, {"step": "2 H* → H2*", "times": "7/2", "values": "as above"}, {"step": "H2* → H2(g)", "times": "7/2", "values": "as above"}, {"step": "Ni* → Ni(s)", "values": "as above"}, {"step": "5/2 NiAl(s) → 1/2 Ni5Al3(s) + Al*", "times": "3/5", "reaction_energy_eV": {"rev-vdW-DF2": 1.19, "r²SCAN+rVV10": 1.42, "optB88-vdW": 1.12, "RPBE": 1.33}}, {"step": "2/3 Ni(s) + Al* → 1/3 Ni2Al3(s)", "times": "3/2", "reaction_energy_eV": {"rev-vdW-DF2": -1.22, "r²SCAN+rVV10": -1.33, "optB88-vdW": -1.2, "RPBE": -1.33}}, {"step": "5/9 Ni2Al3(s) → 2/9 Ni5Al3(s) + Al*", "times": "9/10", "reaction_energy_eV": {"rev-vdW-DF2": 0.91, "r²SCAN+rVV10": 1.05, "optB88-vdW": 0.9, "RPBE": 1.02}}]}, "by_thermodynamics": {"about": "Each reactant's most favourable overall reaction by itself or with the film, whatever its rate, among the calculated solids and this network's gases, by rev-vdW-DF2's free energy at 300 °C.", "Ni(CH2CHCH2)Cp": {"reaction": "3/2 NiAl(s) + Ni(CH2CHCH2)Cp(g) → 1/2 Ni5Al3(s) + 11/2 C(s) + 5/2 CH4(g)", "electronic energy, and free energy at 200, 300 and 400 °C with each gas at 1 bar, in eV": {"rev-vdW-DF2": [-4.69, -5.39, -5.53, -5.65], "r²SCAN+rVV10": [-4.73, -5.43, -5.56, -5.68], "optB88-vdW": [-4.82, -5.52, -5.65, -5.78], "RPBE": [-3.86, -4.56, -4.69, -4.82]}, "agreement": "The functionals agree on the sign at 300 °C, where they differ by up to 0.96 eV, or 18% of its mean size."}, "Al(CH3)2Cl": {"reaction": "4/3 NiAl(s) + Al(CH3)2Cl(g) → 2/3 Ni2Al3(s) + 1/3 AlCl3(s) + 1/2 C(s) + 3/2 CH4(g)", "electronic energy, and free energy at 200, 300 and 400 °C with each gas at 1 bar, in eV": {"rev-vdW-DF2": [-1.4, -1.21, -1.17, -1.13], "r²SCAN+rVV10": [-1.47, -1.28, -1.24, -1.2], "optB88-vdW": [-1.41, -1.22, -1.18, -1.15], "RPBE": [-0.9, -0.7, -0.67, -0.63]}, "agreement": "The functionals agree on the sign at 300 °C, where they differ by up to 0.57 eV, or 54% of its mean size."}, "H2": "none"}, "decomposition_in_the_gas": {"method": "Single points in Gaussian bases in our DFT code, on PBE0-D3(BJ) structures, for the single steps that a search with the learned potential OrbMol-v2 found likeliest. Saddles have transition-state theory's rates, and bonds that break without one a ceiling, from rejoining at every collision. The rates are for 10 Pa of the vapour in 100 Pa of N2, and are forward ones alone, so less is lost where the products rejoin. Surfaces, chains and routes of several steps aren't counted, and can be far faster. Against 5 measured rates of silanes' and aluminium alkyls' eliminations at high pressure, the rates were off by a mean factor of 18.1 in ωB97M-V, 19.8 in PBE0-D3(BJ) and 86.0 in r²SCAN-D4. As free-energy barriers, in ωB97M-V, 8 differences between them of over 0.2 eV (0.68 on average) were 29% off, and 100% had the right sign. So ωB97M-V missed our pass mark (tenfold, with differences under 50% off and 85% right in sign). No transition metal's rate was checked, nor the slowing at low pressure. These rates aren't in the simulation.", "Ni(CH2CHCH2)Cp": {"fastest_at_400_°C": "Ni(CH2CHCH2)Cp → NiHCp + CH2CCH2", "doubts": ["Some of these results are doubtful; see the notes after them."], "log10 of a ceiling on the calculated channels' forward rate per second at 200, 300 and 400 °C": {"ωB97M-V": [-7.3, -2.6, 0.7], "PBE0-D3(BJ)": [-8.6, -3.6, -0.2], "r²SCAN-D4": [-12.4, -6.8, -2.9], "ωB97M(2)": [-23.1, -15.6, -10.4], "CCSD(T)": [-15.0, -8.9, -4.7]}, "notes_on_the_results": {"doubts": ["The fastest channel, Ni(CH2CHCH2)Cp → NiHCp + CH2CCH2, needs a change of spin, so its real rate may be lower by many powers of ten.", "ωB97M-V's energy of Ni(CH2CHCH2)Cp → NiHCp + CH2CCH2 is 70 kJ/mol below CCSD(T)'s 337 (both electronic), so the main value is unsure.", "The energy of Ni(CH2CHCH2)Cp → NiHCp + CH2CCH2 by ωB97M(2) lies 97 kJ/mol outside the other functionals' 267 to 313 (all electronic). Either side may be wrong."]}}, "Al(CH3)2Cl": {"fastest_at_400_°C": "Al(CH3)2Cl → Al(CH3)Cl + CH3", "doubts": ["Some of these results are doubtful; see the notes after them."], "log10 of a ceiling on the calculated channels' forward rate per second at 200, 300 and 400 °C": {"ωB97M-V": [-21.8, -14.8, -9.9], "PBE0-D3(BJ)": [-19.4, -12.7, -8.2], "r²SCAN-D4": [-18.0, -11.5, -7.2], "ωB97M(2)": [-21.3, -14.4, -9.6], "CCSD(T)": [-20.6, -13.8, -9.1]}, "notes_on_the_results": {"doubts": ["The splitting of Al2(CH3)4Cl2 isn't counted as decomposition. In ωB97M-V, 0.942% of the formula units in 10 Pa are single Al(CH3)2Cl at 100 °C, and 100% at 400 °C. The total lacks their reactions with each other, and the oligomers' own channels."]}}, "H2": {"fastest_at_400_°C": "H2 → 2 H", "log10 of a ceiling on the calculated channels' forward rate per second at 200, 300 and 400 °C": {"ωB97M-V": [-39.8, -31.6, -25.8], "PBE0-D3(BJ)": [-38.0, -30.1, -24.5], "r²SCAN-D4": [-39.4, -31.3, -25.6], "ωB97M(2)": [-39.8, -31.6, -25.8], "CCSD(T)": [-40.2, -31.9, -26.1]}}}}, "simulated_growth": {"about": "Simulated every 25 °C. Growth is the metal's atoms a nm² in the last cycle, and counts from 0.15. It's unlimited, as in chemical vapour deposition, if it's over 30 or if a dose of the precursor by itself still deposits over a quarter as much after 200 to 1,900 s of it, on the shared steps, which lack any traps or routes that this cycle's add. That deposit may then still be changing, by tenfold or more. What one reactant deposits otherwise is named at about that share, and etching is a net loss of the metal. Such rates assume an endless supply of gas. Self-limited growth needn't be saturated, since the cycle may clear the residues that stop a reactant by itself. A window is where growth is self-limited, the metal's share of the deposit is within 9 at.% of the film's, the precursor doesn't go on depositing with its residues, and no foreign solid is named. One is named only if it's favoured at the end of every dose (in unlimited growth, of the precursor's), among the elements and the incomplete set of compounds, nearly all binary, that were calculated. The face also has to hold over one atom a nm² of each of its foreign elements, even if only in whole ligands, so a solid may be favoured within a window too. Of several, the one that gains most for each of its atoms is named, though another may be more stable. Wherever growth passed those tests as self-limited, up to five cycles were also run with the precursor's dose 100 times as long, and likewise with that of any co-reactant with Al or Zn. The precursor's part of a deposit is its metal, and that co-reactant's is all the rest. Unless that part was then under 4.5 atoms a nm², or under 7.5 times the usual growth, whole runs followed with the dose 10 and 100 times as long, and one that swings gives its mean. A rise from one length to the next is steep if each usual dose's length adds over 0.15 atoms a nm², and over a quarter of the usual growth. Growth doesn't count as self-limited where that part passes 45 atoms a nm² (80 for the precursor on a metal, with a co-reactant of Si or B, or with one of Al or Zn where the precursor alone deposits under 0.15) with or after a steep rise, even if it then levels off. Where the hundredfold dose gave under 45, but over 13.5 and over 22.5 times the usual growth, a dose 1,000 times as long was run too, which counts only if its own rise is steep. All those runs start from the clean face, which a longer dose can poison sooner, so a rise can be missed. The amounts are given up to 400 °C, and not for the further runs. All four functionals put every checked deposition from a halide, a carbonyl or RuO4 too far uphill, by about half of its enthalpy's mean size, so a lack of growth, or etching, may be false even where they agree.", "doubt": "The precursor's carbon has no sink in the model's main runs, so any that stays shuts the face, and limits the growth by assumption. A lack of deposition by the precursor alone, or a window's upper end, is therefore no sign that it's stable. In the other limit, if its carbon can also become graphite with no barrier, which may be too easy, the precursor alone first goes on depositing at 400 °C in rev-vdW-DF2. Only bare C atoms and chains become graphite, so any other fragments can jam the face, and delay that by over 100 K.", "rev-vdW-DF2": {"outcomes": {"50 to 225 °C": "no growth of NiAl, with solid C favoured", "250 °C": "the cycles deposit an excess of the co-reactant's metal, with solid C favoured", "275 to 400 °C": "self-limited growth, off the film's composition, with solid C favoured", "425 °C": "self-limited growth, off the film's composition, with solid C favoured; a dose converts or removes nearly all of the main solid within reach, so the amounts may depend on that assumed depth", "450 to 650 °C": "self-limited growth, off the film's composition; a dose converts or removes nearly all of the main solid within reach, so the amounts may depend on that assumed depth"}, "°C": [100, 150, 200, 250, 300, 350, 400], "Ni in a cycle": [0.038, 0.34, 0.32], "Al in a cycle": [0.014, 0.2, 1.4, 0.98, 0.52, 0.61], "Ni from the precursor alone, with no sink for its carbon": [0.0095, 0, 0, 0, 0, 0, 0], "Ni from the precursor alone, if its residues can form solids, and its carbon graphite, with no barrier": [0.0098, 0.0072, 0, 0, 0, 0.043, 0.43], "still_changing_in_the_last_cycle": "175 to 250 °C", "earlier_cycles_that_did_grow_where_the_last_doesn't,_if_ten_or_more": {"150 °C": 21, "175 °C": 27, "200 °C": 25, "225 °C": 35}, "C left in broken ligands by its first dose": [0.6, 1.1, 1.9, 2.5, 2.9, 3.4, 3.9], "at_225_°C_where_the_cycles_give_no_growth": {"left_on_each_nm2": {"Al*": 13, "Al(CH3)*": 4.8, "AlCl*": 2.2, "Ni(Cp)*": 0.57}, "most_limiting_step": "Ni(CH2CHCH2)(Cp)* → Ni(cyclo[CCHCHCHCH])(CH2CHCH2)* + H*, in the dose and purge of Ni(CH2CHCH2)Cp. Its barrier on the bare face is 0.79 eV. Made ten times faster both ways, it raises the growth a few cycles later from 0.082 to 0.23, the most of 52 tried that pile up no residue. Over the last 20 of 200 more cycles the mean growth is 0.22 with that haste, and 0.035 without."}}, "r²SCAN+rVV10": {"outcomes": {"50 to 100 °C": "no growth of NiAl, with solid C favoured", "125 to 225 °C": "self-limited growth, off the film's composition, with solid C favoured", "250 °C": "self-limited growth, off the film's composition, with solid Al4C3 favoured", "275 to 300 °C": "self-limited growth, off the film's composition, with solid C favoured", "325 to 375 °C": "growth, off the film's composition, with solid C favoured; the co-reactant by itself, from the clean face, goes on depositing its own metal", "400 to 425 °C": "growth, off the film's composition, with solid C favoured; the deposit rises steeply with a longer dose of Al(CH3)2Cl, to several layers", "450 to 525 °C": "the cycles deposit an excess of the co-reactant's metal, off the film's composition, with solid C favoured", "550 to 650 °C": "the cycles deposit an excess of the co-reactant's metal, off the film's composition"}, "°C": [100, 150, 200, 250, 300, 350, 400], "Ni in a cycle": [0.032, 0.46, 0.42, 0.81, 0.7], "Al in a cycle": [0, 0.27, 2.7, 5.1, 13], "Ni from the precursor alone, with no sink for its carbon": [0.007, 0, 0, 0, 0, 0, 0], "Ni from the precursor alone, if its residues can form solids, and its carbon graphite, with no barrier": [0.007, 0, 0, 0, 0, 0.084, 0.72], "atoms from Al(CH3)2Cl alone, in one dose after a long exposure of the clean face": [0, 0, 0.005, 0.012, 0.081, 0.39, 0.098], "atoms a nm² in a cycle with longer doses of Al(CH3)2Cl": {"275 °C": {"times as long": [1, 10, 100], "Ni": [0.32, 0.51, 0.75], "Al": [1.5, 4.6, 5.6]}, "300 °C": {"times as long": [1, 10, 100], "Ni": [0.42, 0.49, 0.6], "Al": [2.7, 5.9, 12]}, "400 °C": {"times as long": [1, 10, 100], "Ni": [0.7, 0.7, 0.69], "Al": [13, 87, 420]}}, "still_changing_in_the_last_cycle": "150 to 250 °C", "C left in broken ligands by its first dose": [5.6, 7.0, 6.4, 6.1, 6.3, 6.9, 8.0], "at_100_°C_where_the_cycles_give_no_growth": {"left_on_each_nm2": {"Al(CH3)*": 8.2, "Ni(CH2CHCH2)*": 1.6, "CCHCHCHC*": 0.92, "C2H2*": 0.45}, "most_limiting_step": "Ni(CH2CHCH)* → Ni* + CH2CHCH*, in the dose and purge of Al(CH3)2Cl. Its barrier on the bare face is 1.04 eV. Made ten times faster both ways, it raises the growth a few cycles later from 0.032 to 0.1, the most of 32 tried that pile up no residue. Over the last 20 of 200 more cycles the mean growth is 0.071 with that haste, and 0.032 without. It makes a bare adatom, which real growth may not need."}}, "optB88-vdW": {"outcomes": {"50 to 250 °C": "no growth of NiAl, with solid C favoured", "275 to 425 °C": "self-limited growth, off the film's composition, with solid C favoured", "450 to 475 °C": "self-limited growth, off the film's composition, with solid C favoured; a dose converts or removes nearly all of the main solid within reach, so the amounts may depend on that assumed depth", "500 to 650 °C": "self-limited growth, off the film's composition; a dose converts or removes nearly all of the main solid within reach, so the amounts may depend on that assumed depth"}, "°C": [100, 150, 200, 250, 300, 350, 400], "Ni in a cycle": [0, 0.051, 0.32, 0.39], "Al in a cycle": [0, 0.076, 0.32, 0.48, 0.63], "Ni from the precursor alone, with no sink for its carbon": [0, 0.014, 0, 0, 0, 0, 0], "Ni from the precursor alone, if its residues can form solids, and its carbon graphite, with no barrier": [0, 0.015, 0.011, 0.0059, 0, 0.007, 0.068], "still_changing_in_the_last_cycle": "175 to 250 °C", "earlier_cycles_that_did_grow_where_the_last_doesn't,_if_ten_or_more": {"225 °C": 41, "250 °C": 62}, "C left in broken ligands by its first dose": [0.43, 0.66, 1.2, 2.0, 2.6, 3.1, 3.4], "at_250_°C_where_the_cycles_give_no_growth": {"left_on_each_nm2": {"Al*": 13, "Al(CH3)*": 6.2, "Ni(Cp)*": 0.57, "AlCl*": 0.25}, "most_limiting_step": "Ni(CH2CHCH2)(Cp)* → Ni(cyclo[CCHCHCHCH])(CH2CHCH2)* + H*, in the dose and purge of Ni(CH2CHCH2)Cp. Its barrier on the bare face is 0.89 eV. Made ten times faster both ways, it raises the growth a few cycles later from 0.13 to 0.34, the most of 41 tried that pile up no residue. Over the last 20 of 200 more cycles the mean growth is 0.39 with that haste, and 0.11 without."}}, "RPBE": {"outcomes": {"50 to 125 °C": "no growth of NiAl", "150 to 375 °C": "no growth of NiAl, with solid C favoured", "400 to 650 °C": "no growth of NiAl"}, "°C": [100, 150, 200, 250, 300, 350, 400], "Ni in a cycle": [0, 0, 0, 0, 0, 0, 0], "Al in a cycle": [0, 0, 0.0064, 0, 0, 0, 0], "Ni from the precursor alone, with no sink for its carbon": [0, 0, 0, 0, 0, 0, 0], "Ni from the precursor alone, if its residues can form solids, and its carbon graphite, with no barrier": [0, 0, 0, 0, 0, 0, 0], "still_changing_in_the_last_cycle": "225 °C", "C left in broken ligands by its first dose": [0, 0, 0, 0, 0, 0, 0], "at_400_°C_where_the_cycles_give_no_growth": {"left_on_each_nm2": {"Al*": 6.7, "Al(CH3)*": 0.98}}}, "rev-vdW-DF2, if every adsorbate crowds every other": {"50 to 350 °C": "no growth of NiAl, with solid C favoured", "375 to 400 °C": "no growth of NiAl", "425 to 575 °C": "self-limited growth", "600 to 625 °C": "self-limited growth; a dose converts or removes nearly all of the main solid within reach, so the amounts may depend on that assumed depth", "650 °C": "self-limited growth"}, "rev-vdW-DF2, if a metal atom can join or leave the film with one halogen, as at a kink": {"50 to 225 °C": "no growth of NiAl, with solid C favoured", "250 °C": "the cycles deposit an excess of the co-reactant's metal, with solid C favoured", "275 to 400 °C": "self-limited growth, off the film's composition, with solid C favoured", "425 °C": "self-limited growth, off the film's composition, with solid C favoured; a dose converts or removes nearly all of the main solid within reach, so the amounts may depend on that assumed depth", "450 to 650 °C": "self-limited growth, off the film's composition; a dose converts or removes nearly all of the main solid within reach, so the amounts may depend on that assumed depth"}}, "one_simulated_cycle": {"about": "Cycle 34 of rev-vdW-DF2's simulation at 350 °C, on each nm². Only the largest amounts are given.", "doses": [{"dose": "Ni(CH2CHCH2)Cp", "gases_given_off_less_taken_up": {"H2(g)": 1.8, "Ni(CH2CHCH2)Cp(g)": -0.32}, "left_after_its_purge": {"Al*": 13, "Al(CH3)*": 5.1, "C2*": 0.81, "C*": 0.35, "CCHCHCHC*": 0.28}, "change_in_solids": {"Ni2Al3(s)": 0.14}}, {"dose": "Al(CH3)2Cl", "gases_given_off_less_taken_up": {"H2(g)": 33, "Al(CH3)2Cl(g)": -26, "AlCl(g)": 9.9, "Al(CH3)Cl2(g)": 7.7, "C2H2(g)": 4.7, "Al(CH3)3(g)": 2.6, "AlH(CH3)2(g)": 2.1}, "left_after_its_purge": {"Al*": 13, "Al(CH3)*": 7.2, "CCHCHCC*": 3.6, "CCHCHCHC*": 0.51, "CCHCHC*": 0.17, "cyclo[CCCHCHCH]*": 0.06}, "change_in_solids": {"NiAl3(s)": 0.76, "Ni2Al3(s)": -0.36}}, {"dose": "H2", "gases_given_off_less_taken_up": {"H2(g)": -6.2, "AlCp(g)": 2.3, "CH3CCH(g)": 1.8, "C2H2(g)": 1.1, "CpH(g)": 0.28, "AlH(CH3)2(g)": 0.24, "Al(CH3)2Cp(g)": 0.11}, "left_after_its_purge": {"Al*": 13, "Al(CH3)*": 5.6, "C*": 0.35, "C2*": 0.097}, "change_in_solids": {"NiAl3(s)": -0.72, "Ni2Al3(s)": 0.35}}]}, "simulated_window_up_to_400_°C": {"rev-vdW-DF2": "none", "r²SCAN+rVV10": "none", "optB88-vdW": "none", "RPBE": "none", "agreement": "No functional has one.", "rev-vdW-DF2, if every adsorbate crowds every other": "none", "rev-vdW-DF2, if a metal atom can join or leave the film with one halogen, as at a kink": "none", "self-limited growth, without the window's other conditions": {"rev-vdW-DF2": "275 to 400 °C", "r²SCAN+rVV10": "125 to 300 °C", "optB88-vdW": "275 to 400 °C", "RPBE": "none"}}}